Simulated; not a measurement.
{"formula": "RuP2", "space_group": "Pnnm", "property": "each d shell's own U and V, and the gap and moments with them", "method": {"name": "linear response for U and V, starting from the crystal as relaxed in r²SCAN", "program": "dft", "settings": {"element": "Ru"}, "run_in": "PBEsol+U+V", "as_run": ["The DFT code calculated U and V by linear response in PBEsol, without spin and with no atom moved, and repeated that until they were self-consistent."], "by_quantity": ["band gap: PBEsol with its own U and V"], "in_general": "U, the repulsion within a d shell, and V, that with the ligands' p shells, come from their occupations' response to shifted levels, self-consistently in PBEsol, on the ground state's structure and magnetic order. A U belongs to its functional and orbitals, here the 2+ ions'. Gaps missed measured ones by 0.7 eV on average. A 3d oxide's valence top can be falsely O p, as in LiCoO₂. The DFT code calculates the states, their responses and each U and V. Our own scripts take means, gaps and orbitals' shares from its outputs, and the middle of any V that it gives only as a range.", "caveats": ["U and V are calculated, but the orbitals on which they act were chosen here partly for giving gaps nearer to some measured ones, perhaps including this crystal's."]}, "notes": ["The DFT code calculated U and V by linear response in PBEsol, without spin and with no atom moved, and repeated that until they were self-consistent."], "structure": {"cell": {"a": 5.116, "b": 5.902, "c": 2.896}, "sites": [["Ru", "2a", 0, 0, 0], ["P", "4g", 0.1628, 0.3736, 0]], "relaxed_in": "r²SCAN", "starting_structure": "a measured one from the Crystallography Open Database"}, "values": {"mean_U_by_linear_response_in_eV": 5.53, "mean_V_to_the_ligands_by_linear_response_in_eV": 0.52, "band_gap_by_PBEsol+U+V_in_eV": 0.32, "largest_moment_of_an_atom_by_PBEsol+U+V_in_μB": 0, "d_share_of_the_valence-band_top_by_PBEsol+U+V_in_%": 0}, "notes_on_the_results": {"notes": ["U: Ru 5.53 eV. V: Ru–P 0.55 eV at 2.36 Å and 0.50 eV at 2.37 Å.", "Raising the d levels of one Ru atom drives electrons out of its shell at 0.531 per eV with the potential held, and at 0.143 once the other electrons have responded. U is roughly the difference of those two rates' reciprocals.", "Occupations of the natural d orbitals, out of 1: Ru, 7.12 electrons, 0.90, 0.88, 0.63 × 2, 0.51 of each spin.", "Band gap: U and V give 0.32 eV, the same U alone gives 0.21 eV, and plain PBEsol gives 0.46 eV. A U lowers any orbital that bonding has more than half filled, even a formally empty one, and so can narrow a gap.", "Within 0.3 eV of the k-mesh's band edges, the valence band is 95% P p, and the conduction band 62% Ru d and 31% P p. Here d is counted on the 2+ ions' orbitals."]}, "run_times": {"this_calculation": ["PBEsol+U+V self-consistent Hubbard parameters by DFPT with ground states and bands (6 atoms, 16 k-points, 8-point q-mesh): 93 s on 4 vCPUs (Intel Xeon)."]}}